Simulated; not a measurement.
{"formula": "Ta3Rh4Cu", "space_group": "Pmma", "property": "Bader charges", "method": {"name": "r²SCAN, with Bader's analysis of the density", "program": "our DFT code", "known_error": "In our tests on over 100 crystals, our DFT code's and VASP's mean charges of an element differed by 0.01 e in the median, and by about 0.3 e at most, in perchlorates, where our DFT code's match a calculation with all the electrons."}, "notes": ["Sites are numbered by element in the order of the structure's list, and are given only where an element's atoms differ by 0.05 e or more.", "A Bader charge is not an oxidation state: in a salt it's usually smaller, and in an alloy it also counts how the atoms share the space.", "Our own script averages the atoms' charges, and gives any maximum of the density on a bond between two like atoms of a non-metal or metalloid to those atoms.", "Electrons between the atoms, as in an electride, count as an atom's unless the density has a maximum there.", "The values leave out spin–orbit coupling."], "structure": {"cell": {"a": 8.976, "b": 5.653, "c": 4.704}, "sites": [["Ta", "2a", 0, 0, 0], ["Ta", "2e", 0.25, 0, 0.4], ["Ta", "2f", 0.25, 0.5, 0.3493], ["Rh", "4h", 0, 0.2543, 0.5], ["Rh", "4k", 0.25, 0.2566, 0.8744], ["Cu", "2b", 0, 0.5, 0]], "relaxed_in": "r²SCAN", "starting_structure": "a calculated one from the Alexandria database"}, "values": {"mean_charges_e": {"Ta": 1.25, "Rh": -0.92, "Cu": -0.05}, "charges_of_unlike_sites_e": {"Ta1": 1.34, "Ta2": 1.16, "Ta3": 1.24}, "mean_basin_volumes_Å3": {"Ta": 13.3, "Rh": 16.9, "Cu": 11.8}}, "ground_state": {"method": "r²SCAN", "program": "our DFT code", "energy_above_hull_meV_per_atom": 51, "magnetic_order": "none"}, "run_times": {"this_property": ["Our DFT code, r²SCAN single point with Bader charges (16 atoms, 392 k-points): 40 s on 16 vCPUs (Intel Xeon)."]}}